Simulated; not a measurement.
{"formula": "AlMo4S8", "space_group": "F-43m", "property": "infrared spectrum", "method": {"name": "r²SCAN, from the harmonic vibrations at Γ and the Born charges, with those charges from Berry phases, and with the electronic permittivity in HSE06", "program": "dft", "known_error": "In our tests of r²SCAN on 200 measured infrared and Raman lines of 41 crystals, half of the frequencies were within 1.6% and nine in ten within 7%, soft ones worst, but no intensity was compared with a measurement; none of those tests was on a magnet."}, "notes": ["In our tests HSE06's electronic permittivity was 5% below the measured one in MnO, and 7 to 25% below PBEsol+U's in four oxides.", "By symmetry, the optical modes are 3A1 + 3E, seen in Raman spectra alone; 6T2, seen in both Raman and infrared spectra; and 3T1, seen in neither.", "The magnetic order has less symmetry than the atoms, and the modes are averaged over its domains, so any splitting that it causes is left out.", "The lines are at their harmonic, transverse frequencies. Stability away from Γ wasn't calculated. Intensities are areas, averaged over directions and for a mole of the formula as it's written. A relative one has the largest as 100, and is null where symmetry forbids the line. Only the main shares of the kinetic energy are given. A line with no motion named may still stretch bonds.", "The remaining notes are on the crystal's structure and ground state.", "r²SCAN can choose the wrong magnetic order, or give one to a crystal that really has none."], "caution": "The crystal's structure or ground state is in some doubt; see the notes after the results.", "values": {"infrared_active_lines": 6, "strongest_line_cm-1": 437, "its_intensity_km_per_mol": 977, "total_intensity_km_per_mol": 1527, "highest_polar_longitudinal_frequency_cm-1": 469, "lines": [{"frequency_cm-1": 123, "symmetry": "T1", "relative_intensity": null, "raman_active": false, "kinetic_energy": "Mo 59%, S 41%"}, {"frequency_cm-1": 170, "symmetry": "E", "relative_intensity": null, "raman_active": true, "kinetic_energy": "Mo 73%, S 27%"}, {"frequency_cm-1": 188, "symmetry": "T2", "relative_intensity": 0, "raman_active": true, "kinetic_energy": "S 43%, Al 34%, Mo 23%"}, {"frequency_cm-1": 220, "symmetry": "T2", "relative_intensity": 2, "raman_active": true, "kinetic_energy": "Mo 59%, S 38%"}, {"frequency_cm-1": 240, "symmetry": "T1", "relative_intensity": null, "raman_active": false, "kinetic_energy": "S 100%", "motion": "stretches Mo–S"}, {"frequency_cm-1": 267, "symmetry": "E", "relative_intensity": null, "raman_active": true, "kinetic_energy": "S 99%", "motion": "stretches Mo–S"}, {"frequency_cm-1": 293, "symmetry": "A1", "relative_intensity": null, "raman_active": true, "kinetic_energy": "Mo 93%"}, {"frequency_cm-1": 299, "symmetry": "T2", "relative_intensity": 51, "raman_active": true, "kinetic_energy": "S 72%, Mo 25%", "motion": "stretches Mo–S"}, {"frequency_cm-1": 336, "symmetry": "T2", "relative_intensity": 3, "raman_active": true, "kinetic_energy": "S 88%"}, {"frequency_cm-1": 352, "symmetry": "E", "relative_intensity": null, "raman_active": true, "kinetic_energy": "S 74%, Mo 26%", "motion": "stretches Mo–S"}, {"frequency_cm-1": 354, "symmetry": "T1", "relative_intensity": null, "raman_active": false, "kinetic_energy": "S 59%, Mo 41%", "motion": "stretches Mo–S"}, {"frequency_cm-1": 392, "symmetry": "A1", "relative_intensity": null, "raman_active": true, "kinetic_energy": "S 100%"}, {"frequency_cm-1": 437, "symmetry": "T2", "relative_intensity": 100, "raman_active": true, "kinetic_energy": "Al 55%, S 45%", "motion": "stretches Al–S"}, {"frequency_cm-1": 454, "symmetry": "A1", "relative_intensity": null, "raman_active": true, "kinetic_energy": "S 93%", "motion": "stretches Mo–S"}, {"frequency_cm-1": 469, "symmetry": "T2", "relative_intensity": 0, "raman_active": true, "kinetic_energy": "S 76%, Mo 24%", "motion": "stretches Mo–S"}]}, "structure": {"cell": {"a": 9.786}, "sites": [["Al", "4a", 0, 0, 0], ["Mo", "16e", 0.3984, 0.3984, 0.3984], ["S", "16e", 0.134, 0.134, 0.134], ["S", "16e", 0.6332, 0.6332, 0.6332]], "relaxed_in": "r²SCAN", "starting_structure": "a measured one from the Crystallography Open Database"}, "ground_state": {"method": "r²SCAN", "program": "dft", "energy_above_hull_meV_per_atom": 0, "magnetic_order": "ferromagnetic", "kind_of_order_is_decided_in_this_method": false}, "notes_on_the_results": {"notes": ["The Born charges, as means over directions and each element's atoms, are 2.55 for Al, 0.70 for Mo and −0.67 for S. A flat surface's strongest phonon polariton, at which the permittivity is −1, lies at 445 cm⁻¹.", "The remaining notes are on the crystal's structure and ground state.", "The magnetic order is undecided, since the lowest states are too close to rank with confidence.", "A distortion to a lower symmetry strains the crystal by up to 1.2% and shifts atoms by up to 0.05 Å, which is averaged out in the structure that is given.", "In r²SCAN, a gap as narrow as this crystal's is often half the real one, or less."]}, "run_times": {"this_property": ["r²SCAN finite-difference Γ-point phonons with their ground state (13 atoms, 243 k-points, spin-polarised): 7.5 min on 16 vCPUs (AMD EPYC).", "r²SCAN single point with Berry-phase polarisation (13 atoms, 6×6×6 k-mesh, spin-polarised): 1.9 min on 4 vCPUs (AMD EPYC).", "r²SCAN single point with Berry-phase polarisation, 20 runs (13 atoms, 6×6×6 k-mesh, spin-polarised): 39 s to 1.7 min each on 16 vCPUs, summing to 21 min.", "HSE06 single point (13 atoms, 50 k-points, spin-polarised): 93 s on 16 vCPUs (AMD EPYC).", "HSE06 DFPT permittivity and Born charges with their ground state (13 atoms, 50 k-points, 144-point k-mesh for the field's response in a reduced basis, 2×2×2 k-mesh for the exact exchange in that response, spin-polarised): 77 min on 32 vCPUs (Intel Xeon).", "Together these used 49 vCPU-hours."]}}